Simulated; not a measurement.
{"formula": "La6SbSe3S2", "space_group": "C2/m", "property": "plasma frequency and Fermi velocity", "method": {"name": "r²SCAN+rVV10", "program": "The DFT code and BoltzTraP2 26.3.1", "known_error": "In our tests on 28 metals, its plasma frequencies missed the measured ones by 13% in the median and were mostly too high, most of all in the magnets Fe and FeSn, at 1.7 and 2.6 times the measured."}, "notes": ["BoltzTraP2 interpolated the bands from 3692 irreducible k-points. The sums over the Fermi surface are at 300 K, without spin–orbit coupling. The plasma frequency is Drude's, unscreened. All electrons are taken to have one mean free path λ, which isn't calculated. Correlations that make electrons heavier are left out."], "values": {"plasma_frequency_eV": 3.51, "rms_fermi_velocity_1e5_m_per_s": 5.09, "resistivity_times_mean_free_path_1e-16_ohm_m2": 21.7, "lowest_plasma_frequency_eV": 3.09, "highest_plasma_frequency_eV": 3.78, "resistivity_times_mean_free_path_along_best_axis_1e-16_ohm_m2": 18.8, "resistivity_times_mean_free_path_along_worst_axis_1e-16_ohm_m2": 26.3}, "structure": {"cell": {"a": 18.783, "b": 4.309, "c": 8.623, "beta": 103.5}, "sites": [["La", "4i", 0.1713, 0, 0.0976], ["La", "4i", 0.1707, 0, 0.5746], ["La", "4i", 0.494, 0, 0.7375], ["Sb", "2a", 0, 0, 0], ["Se", "2c", 0, 0, 0.5], ["Se", "4i", 0.3368, 0, 0.1688], ["S", "4i", 0.3315, 0, 0.6646]], "relaxed_in": "r²SCAN+rVV10", "starting_structure": "a calculated one from the Alexandria database"}, "ground_state": {"method": "r²SCAN+rVV10", "program": "dft", "energy_above_hull_meV_per_atom": 31, "magnetic_order": "none"}, "notes_on_the_results": {"notes": ["The plasma frequency is 3.78 eV along b, 3.62 at 9° from [101] and 3.09 at 22° from c, with a root mean square of 3.51. On their own k-mesh, these sums have 0.52 states per eV and atom at the Fermi level.", "The resistivity times λ is 18.8 × 10⁻¹⁶ Ω m² along b, 21.2 at 17° from the normal to the bc plane and 26.3 at 17° from c, with a harmonic mean of 21.7."]}, "run_times": {"this_property": ["r²SCAN+rVV10 single point with band energies, 11 runs (12 atoms, 135 k-points): from 16 s (bands at 69 k-points) to 79 s (bands at 1,231 k-points) on 16 vCPUs (AMD EPYC), summing to 8.5 min.", "BoltzTraP2, band interpolation and Boltzmann transport, 4 runs (12 atoms): from 3 s (6 bands, 69 irreducible k-points) to 7 s (7 bands, 1,171 irreducible k-points) on 4 vCPUs (AMD EPYC), summing to 17 s.", "BoltzTraP2, band interpolation and Boltzmann transport (12 atoms, 7 bands, 3,692 irreducible k-points): 31 s on 32 vCPUs (AMD EPYC).", "Together these used 2.6 vCPU-hours."]}}